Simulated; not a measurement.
{"property": "capture of carriers at a defect's level", "host": "monoclinic HfO₂", "formula": "HfO2", "space_group": "P2_1/c", "defect": "Si on a site of Hf next to Zr on a site of Hf", "symbol": "Si_Hf–Zr_Hf", "level": "(+1/0)", "series": ["Capture at the levels of Si_Hf–Zr_Hf in monoclinic HfO₂", "Capture at the (+1/0) level of Si_Hf in monoclinic HfO₂, alone and with a neighbouring defect", "Capture at the (+1/0) level of Zr_Hf in monoclinic HfO₂, alone and with a neighbouring defect"], "method": "Every value is calculated by DFT, and not measured, in our plane-wave PAW DFT code. Each is under its method's name: the screened hybrid HSE06; DD-r²SCAN, which is r²SCAN with a share of 1/ε∞ = 0.22 of unscreened exact exchange; the middle-range hybrid HISS; or plain r²SCAN, whose gap is too narrow. The cell has 144 sites, on r²SCAN's lattice, with one mean-value k-point and smooth cutoffs centred on 510 eV (HSE06 and HISS) and 540 eV (DD-r²SCAN and r²SCAN). Each charge's start came from a search of many sites, shapes and spins in r²SCAN and HSE06, on an earlier build. HSE06 relaxed those starts. To find two states that a downhill path joins, one charge's structure is then given the other charge and relaxed. Each method relaxed both states at those spins, and followed each along the line through the minima, with closed shells kept unpolarised. Lower electronic states were searched for at both minima's structures, and not at the other points. The points take a looser SCF tolerance than the default, which moved a test's energy by under 0.2 meV. Where the carrier leaves its orbital on the defect, the difference of the two curves is extended as a straight line. Levels have Kumagai and Oba's correction (Phys. Rev. B 89, 195205), and count from that method's own band edges. The ions beyond the cell are added, as a second vibration that a point charge displaces, to the relaxation energies, Huang–Rhys factors, light, barriers and cross-sections. Cross-sections follow Alkauskas, Yan and Van de Walle (Phys. Rev. B 90, 075202), on each method's anharmonic curves. All take HSE06's electron–phonon coupling with the bands within 26 meV of the edge, uncorrected for the cell's charge, and a point charge's Sommerfeld factor at HSE06's harmonic mean mass. That analysis is by our own code. There is no spin–orbit coupling, dispersion term, vibrational entropy or narrowing of the gap by vibrations.", "lab_check": {"result": "This kind missed most of the marks that were set before it was compared with measurements. Only its levels passed. The figures are HSE06's, mostly for Si, Ge and GaN, and no gate oxide or silicon nitride was checked.", "levels": "Passed in HSE06 and DD-r²SCAN, and missed in the other two. 55 of 57 were found, and missed by 0.13 eV on average (10% of the gap), and by up to 0.67. DD-r²SCAN's missed by 0.13, HISS's by 0.18 and r²SCAN's by 0.28. Differences within a host missed by 0.14 eV, which is 90% of their mean size, though those over 0.2 eV had the right sign in 93% of pairs. The only three in oxides (Ga₂O₃ and ZnO) were all about 0.4 eV too shallow (34 to 71% of their depth). HSE06's gaps of GaN and AlN are 8% too narrow, and the other hybrids' 5 to 16% too wide. Oxides' gaps may be further off.", "relaxation_energies": "Missed. 20 were too large by 0.17 eV on average (53% of the measured mean), as an offset and not a factor, and the other hybrids' were larger still. In GaN about 0.07 eV of that comes from how the measured ones are defined. Changes within a host were good to 28%, and those over 0.1 eV had the right sign in 96% of pairs. Ten phonon energies were 37% too low, largely as they leave out the ions beyond the cell.", "light": "Missed. All 16 energies were too low, by 0.45 eV on average (17%; DD-r²SCAN's missed by 12% and HISS's by 11%) and by up to 1.3 in ZnO, though changes over 0.2 eV within a host all had the right sign. Ten widths in GaN were within 11% on average, but their order was unreliable.", "cross_sections": "Missed badly. 30 of 44 got a value. The 16 that release under three times their relaxation energy were off by a median factor of 10, and by up to 10⁵. The other 14 were off by a median factor of about 6,000, and by up to 10¹⁰ or more, nearly all too low, as were all 7 at attractive centres.", "barriers": "Missed. The cross-sections' own had a value for only 11, which missed by 0.02 eV on average, or as much as their size. Of the 16 classical barriers on the curves, 8 were under 0.1 eV, and the rest were 0.12 to 2.3 eV. So a high barrier or a small cross-section here doesn't show that the real capture is slow."}, "known_error": "A random sample, of 69 levels of 25 defects, was repeated in HSE06 in a cell about twice as large, at one k-point. In gaps over 2 eV the levels moved by 0.3% of the gap on average, the relaxation energies by 1.5% of their mean and the barriers by 5% of theirs. In narrower gaps those were 1.3%, 7% and 27%, the last mostly in a few cases. Cross-sections typically moved under twofold, but at worst by over 10⁵ (in Ge). By the later, fuller set of those repeats, about one in nine distances between the minima, and one in seven Huang–Rhys factors, moved by 10% or more. Searching 26 crossings in all coordinates changed their barriers by about 20% of their mean, and lowered 5 by over 0.1 eV. In a small cell, VASP's HSE06 repeated 172 sums of the two relaxation energies to 0.3% of their mean in the wider gaps, and to 0.5% in the narrower. In one more it ended in another electronic state, and was 55% higher. A barrier that rests on an extended curve is rough. Searching 61 defects again, with three times the random moves, found a lower state at 7 of their 183 stable charges (4%).", "definitions": "Q is the mass-weighted distance along the straight line from the higher charge's minimum (x = 0) to the lower's (x = 1). A charge's relaxation energy is its energy at the other's structure above its own minimum. Its phonon energy is from the cell's curvature along Q about that minimum, and its Huang–Rhys factor counts the phonons in its relaxation. A barrier on the curves is the least classical energy at which the two states meet, with the carrier at its band's edge. Tunnelling or a crossing off the line can make a real activation energy far lower, and a repulsive centre's field adds to it. Marcus's is (released − λ)²/4λ, for the mean relaxation energy λ, where the two are within twofold. A capture is inverted if it releases more than the final charge's relaxation energy. Light's energies are vertical ones, between the level and that band's edge. They're given where they lie in the gap and both charges keep the carrier on the defect, and don't show that it glows. A width is at half height, for a Gaussian. It takes one vibration along the line for all those in the cell, and so is narrower than they would give wherever soft and stiff ones both take part. A cross-section is for direct capture by many phonons alone, into one final structure, and is the coefficient over √(3kT/m), with the density-of-states mass. It leaves out capture through excited or hydrogen-like states, other vibrations, Auger capture and light, so a real one can be far larger. The carrier is taken to be in its band, though many oxides trap holes by themselves. A host's atom between the sites, with an empty site beside it, has sometimes just swung aside by about 1 Å, with its bonds whole. A small v is a vacancy.", "notes_with_values_in_HSE06_unless_they_name_another_method": ["In this host HSE06 traps a hole with no defect, about 0.11 eV from its band's edge. So a defect binds one only by as much as its level is deeper than that."], "band_gap_eV": {"HSE06": 5.72, "DD-r²SCAN": 6.58, "HISS": 6.58, "r²SCAN": 4.59}, "level_above_valence_band_eV": {"HSE06": 0.72, "DD-r²SCAN": 1.16, "HISS": 1.13, "r²SCAN": 0.1}, "distance_between_the_minima_u½Å": {"HSE06": 3.32, "DD-r²SCAN": 3.32, "HISS": 3.37, "r²SCAN": 2.98}, "longest_move_of_an_atom_Å": {"HSE06": 0.29, "DD-r²SCAN": 0.28, "HISS": 0.27, "r²SCAN": 0.25}, "part_of_each_relaxation_energy_from_ions_beyond_the_cell_eV": 0.28, "states": [{"charge": 1, "net_spin_μB": 1, "structure_in_HSE06": "One Zr lies on a 7-fold site of Hf, with 7 O at 2.01 to 2.60 Å. Those two atoms are 3.83 Å apart. Of the host's other atoms, these have drawn apart: Hf–O from 2.24 to 3.09 Å.", "relaxation_is_a_rough_one_from_an_extended_curve_in": "HSE06, DD-r²SCAN, HISS and r²SCAN", "relaxation_energy_eV": {"HSE06": 1.33, "DD-r²SCAN": 1.27, "HISS": 1.38, "r²SCAN": 1.12}, "phonon_energy_meV": {"HSE06": 29, "DD-r²SCAN": 29, "HISS": 29, "r²SCAN": 25}, "Huang_Rhys_factor": {"HSE06": 40.0, "DD-r²SCAN": 38.0, "HISS": 41.0, "r²SCAN": 37.0}}, {"charge": 0, "net_spin_μB": 0, "structure_in_HSE06": "One Si lies 0.53 Å from a 7-fold site of Hf, with 4 O at 1.64 to 1.72 Å. One Zr lies on a 7-fold site of Hf, with 7 O at 2.02 to 2.37 Å. Those two atoms are 3.64 Å apart.", "relaxation_energy_eV": {"HSE06": 1.66, "DD-r²SCAN": 1.63, "HISS": 1.67, "r²SCAN": 1.31}, "phonon_energy_meV": {"HSE06": 32, "DD-r²SCAN": 32, "HISS": 32, "r²SCAN": 31}, "Huang_Rhys_factor": {"HSE06": 46.0, "DD-r²SCAN": 46.0, "HISS": 47.0, "r²SCAN": 36.0}}], "electron_capture": {"reaction": "Si_Hf–Zr_Hf(+1) + e⁻ → Si_Hf–Zr_Hf(0)", "centre": "attractive", "energy_released_eV": {"HSE06": 5.0, "DD-r²SCAN": 5.42, "HISS": 5.45, "r²SCAN": 4.48}, "Marcus's_barrier_eV": {"HSE06": 2.06, "DD-r²SCAN": "over 2.5", "HISS": "over 2.5", "r²SCAN": 2.2}, "emitted_light_eV": {"HSE06": 3.34, "DD-r²SCAN": 3.79, "HISS": 3.78, "r²SCAN": 3.18}, "its_width_at_0_K_eV": {"HSE06": 0.65, "DD-r²SCAN": 0.63, "HISS": 0.63, "r²SCAN": 0.59}, "doubts_on_the_cross_section": "In HSE06 the capture releases over three times its relaxation energy, where one vibration gives far too little, and other routes usually take over. An attractive centre often captures much faster through its hydrogen-like states.", "direct_multiphonon_cross_section_at_300_K_cm²": {"HSE06": "under 1e-24", "DD-r²SCAN": "under 1e-24", "HISS": "under 1e-24", "r²SCAN": "under 1e-24"}, "in_HSE06": {"coupling_eV_per_u½Å": 0.019, "coupling_taken_at": "Si_Hf–Zr_Hf(+1)", "Sommerfeld_factor_at_300_K": 10.0}}, "hole_capture": {"reaction": "Si_Hf–Zr_Hf(0) + h⁺ → Si_Hf–Zr_Hf(+1)", "centre": "neutral", "energy_released_eV": {"HSE06": 0.72, "DD-r²SCAN": 1.16, "HISS": 1.13, "r²SCAN": 0.1}, "barrier_rests_on_an_extended_curve_in": "HSE06, DD-r²SCAN, HISS and r²SCAN", "barrier_on_the_curves_eV": {"HSE06": 0.07, "DD-r²SCAN": 0.0, "HISS": 0.01}, "Marcus's_barrier_eV": {"HSE06": 0.1, "DD-r²SCAN": 0.01, "HISS": 0.03, "r²SCAN": 0.25}, "absorbed_light_that_frees_the_carrier_eV": {"HSE06": 2.38, "DD-r²SCAN": 2.79, "HISS": 2.8, "r²SCAN": 1.41}, "doubts_on_the_cross_section": "A value over 1.4e-14 cm² passes what s-wave scattering allows at 300 K, so it only shows that the capture is very fast.", "direct_multiphonon_cross_section_at_300_K_cm²": {"HSE06": 1.1e-15, "DD-r²SCAN": 1.6e-14, "HISS": 1.1e-14, "r²SCAN": 1.4e-18}, "its_range_among_the_hybrids_in_decades": 1.2, "in_HSE06": {"coupling_eV_per_u½Å": 0.021, "coupling_taken_at": "Si_Hf–Zr_Hf(+1)", "Sommerfeld_factor_at_300_K": 1.0, "coefficient_at_300_K_cm³_per_s": 7e-09, "cross_section_cm²": {"150 K": 6.3e-16, "450 K": 1.4e-15}, "its_activation_energy_near_300_K_eV": 0.02}}, "agreement_between_methods": {"the_level_lies": {"in the gap's lower half": "HSE06, DD-r²SCAN, HISS and r²SCAN"}, "the_lower_barrier_on_the_curves_is": {"the hole's": "HSE06, DD-r²SCAN, HISS and r²SCAN"}, "the_electron's_capture_is": {"inverted": "HSE06, DD-r²SCAN, HISS and r²SCAN"}, "the_hole's_capture_is": {"not inverted": "HSE06, DD-r²SCAN, HISS and r²SCAN"}, "range_of_λ_among_the_hybrids_as_percent_of_its_mean": 5}, "atoms_in_HSE06": {"orbital_that_takes_the_carrier": "By Löwdin's projections at x = 0.5 and one k-point, which can make like atoms differ, it has 51% on O12 (mostly p), 25% on O3 (mostly p) and 6% on O14 (mostly p), and 9% on the half of the atoms that is furthest from the defect.", "bonds_and_near_distances_that_change_most_Å_from_+1_to_0": ["O3–O12 2.17 → 2.56", "Hf3–O3 3.087 → 2.780", "O3–Zr1 2.604 → 2.373", "Hf1–O12 2.184 → 2.053", "Hf4–O12 2.210 → 2.100", "Hf2–O13 2.098 → 2.174", "Hf2–O12 2.101 → 2.045"], "columns": "atom | place at x = 0, in Å from the defect's middle | move to x = 1, in Å | moments at x = 0 and 1, in μB | Bader charges likewise", "nearest_atoms": ["Si1 | 1.40 1.30 0.17 | -0.03 -0.13 -0.06 | 0.01 0.00 | 3.28 3.27", "Zr1 | -1.40 -1.30 -0.17 | 0.06 0.04 -0.01 | 0.00 0.00 | 2.73 2.73", "O1 | 2.61 0.22 0.37 | 0.03 -0.05 0.01 | 0.01 0.00 | -1.53 -1.53", "O2 | 1.96 2.65 -0.58 | -0.01 -0.11 -0.04 | 0.00 0.00 | -1.55 -1.55", "O3 | 0.31 0.54 -0.86 | 0.04 -0.29 -0.03 | 0.34 0.00 | -1.34 -1.56", "O4 | 1.49 1.82 1.77 | -0.03 -0.05 -0.05 | 0.00 0.00 | -1.53 -1.52", "O5 | -2.60 0.17 0.46 | 0.00 0.00 0.00 | 0.00 0.00 | -1.33 -1.34", "O6 | -3.08 -2.40 -0.52 | 0.02 0.00 -0.01 | 0.00 0.00 | -1.34 -1.35", "O7 | -1.97 -0.67 -2.10 | -0.01 0.03 0.00 | 0.00 0.00 | -1.37 -1.37", "O8 | -0.36 -0.42 1.46 | -0.01 0.01 0.04 | 0.01 0.00 | -1.35 -1.35", "O9 | -0.73 -2.88 1.13 | 0.01 0.01 0.00 | 0.00 0.00 | -1.40 -1.40", "O10 | -0.24 -2.80 -1.49 | 0.00 -0.02 0.01 | 0.00 0.00 | -1.41 -1.41", "O11 | -0.88 2.47 1.22 | -0.03 -0.01 0.00 | 0.00 0.00 | -1.37 -1.38", "O12 | -0.45 2.42 -1.62 | -0.01 0.12 -0.06 | 0.55 0.00 | -1.00 -1.36", "Hf1 | 1.28 3.43 -2.50 | -0.06 -0.02 0.00 | 0.01 0.00 | 2.79 2.77", "Hf2 | -0.98 0.87 -2.94 | 0.04 0.06 0.09 | 0.00 0.00 | 2.77 2.77", "Hf3 | 1.36 -1.85 -2.51 | -0.02 0.04 0.03 | 0.00 0.00 | 2.73 2.74", "Hf4 | -1.40 3.84 -0.21 | 0.04 -0.03 -0.06 | 0.01 0.00 | 2.77 2.78", "O14 | -2.12 4.49 -2.17 | -0.08 0.10 0.02 | 0.04 0.00 | -1.35 -1.36"]}, "curves_in_HSE06": {"columns": "x | Q in u½Å | the cell's energy in eV above its own minimum, of Si_Hf–Zr_Hf(+1) | of Si_Hf–Zr_Hf(0). Brackets mark a point that the curve leaves out, as one charge's electrons are changing their state there or before it, and a dash one that wasn't obtained.", "points": ["-1.37 | -4.55 | 2.625 | (7.891)", "-1.04 | -3.47 | 1.428 | 5.995", "-0.71 | -2.37 | 0.625 | 4.181", "-0.37 | -1.24 | 0.161 | 2.641", "0.00 | 0.00 | 0.000 | 1.373", "0.25 | 0.83 | 0.064 | 0.765", "0.50 | 1.66 | 0.243 | 0.338", "0.75 | 2.49 | (0.510) | 0.084", "1.00 | 3.32 | (0.733) | 0.000", "1.32 | 4.39 | (0.878) | 0.140", "1.67 | 5.53 | (1.320) | 0.602", "2.01 | 6.68 | (2.096) | 1.405", "2.37 | 7.88 | – | 2.607"]}, "host_crystal": {"primitive_cell_Å": ["5.1136 0.0000 -0.0068", "0.0000 5.1816 0.0000", "-0.8647 0.0000 5.2237"], "supercell_matrix": [[-1, 2, -1], [1, 2, 1], [2, -1, -1]], "nearest_image_Å": 12.4, "means_over_directions_in_r²SCAN": {"optical_permittivity": 4.55, "static_permittivity": 17.6, "mean_longitudinal_optical_phonon_meV": 83}, "masses_of_one_band_and_valley_in_HSE06": {"electron": {"density_of_states": 1.6, "harmonic_mean": 1.3}, "hole": {"density_of_states": 3.1, "harmonic_mean": 2.7}}}, "run_times": ["HSE06 relaxation and search for lower electronic states in our DFT code, 3 runs (144 atoms): 28 to 59 s each on one H100.", "HSE06 in our DFT code: both charges' relaxations, the points of both curves, and the searches for lower electronic states (144 atoms): 243 s on one H100.", "HSE06 relaxation of the perfect supercell, and band edges in the primitive cell, in our DFT code (144 atoms): 19 s on one H200.", "HSE06 electron–phonon couplings with the band edges in our DFT code (144 atoms): 119 s on one H100.", "DD-r²SCAN in our DFT code: both charges' relaxations, the points of both curves, and the searches for lower electronic states (144 atoms): 291 s on one H100.", "DD-r²SCAN relaxation of the perfect supercell, and band edges in the primitive cell, in our DFT code (144 atoms): 17 s on one H200.", "HISS in our DFT code: both charges' relaxations, the points of both curves, and the searches for lower electronic states (144 atoms): 301 s on one H100.", "HISS relaxation of the perfect supercell, and band edges in the primitive cell, in our DFT code (144 atoms): 49 s on one H200.", "r²SCAN in our DFT code: both charges' relaxations, the points of both curves, and the searches for lower electronic states (144 atoms): 1,138 s on 32 vCPUs (Intel Xeon 6975P-C).", "r²SCAN relaxation of the perfect supercell, and band edges in the primitive cell, in our DFT code (144 atoms): 20 s on 32 vCPUs (AMD EPYC)."]}